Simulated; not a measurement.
{"series": "dissociative adsorption, as the crystal changes (reaction: GeH₄(g) → GeH₃* + H*; face: (001)-2×1; cover of the other sites: none; site: the two atoms of one dimer)", "what_changes": "the crystal", "about": "These values are gathered from the members' own records, and the series may have further members that aren't given here. A pair of members is compared in the methods that have both. The methods disagree on it if two put it in opposite orders, each by more than any stated margin, and it's otherwise too close to tell if one is within that margin. Signs are counted likewise. A percentage is null where the mean size is within the margin. Agreement between methods doesn't show that they're right.", "quantities": [{"quantity": "the barrier from the lowest earlier minimum on the surface to the saddle, in eV", "methods_and_checks": ["Plane-wave PAW DFT on slabs in the DFT code, with no zero-point terms. A learned potential proposed the structures, r²SCAN+rVV10 converged them, and any other method is a single point on those. This sort of step missed our check against measurements. Against 3 measured activation energies of hydrides' and HCl's sticking on Si(001) and Ge(001), with zero-point terms added and the lowest of our mechanisms for each, r²SCAN+rVV10 was off by 0.33 eV on average (98% of their mean size), and too low in each. On the same structures the error was 0.26 eV (77%) in HSE06-D3(BJ), 0.21 eV (62%) in rev-vdW-DF2, 0.19 eV (57%) in RPBE. An apparent activation energy of sticking is only a rough measure of the saddle's energy from the gas. RPBE has no dispersion term, so can put a state that dispersion binds, as it does a large adsorbed molecule, far too high. The methods' agreement is therefore also counted without it."], "members": [{"member": "Ge, at the two atoms of one dimer (bare Ge and bare Ge)", "r²SCAN+rVV10": 0.62, "HSE06-D3(BJ)": 0.72, "rev-vdW-DF2": 0.67, "RPBE": 0.56}, {"member": "Si, at the two atoms of one dimer (bare Si and bare Si)", "r²SCAN+rVV10": 0.32, "HSE06-D3(BJ)": 0.33, "rev-vdW-DF2": 0.34, "RPBE": 0.34}, {"member": "Si₀.₂₅Ge₀.₇₅, at the two atoms of one dimer (bare Si and bare Si)", "r²SCAN+rVV10": 0.32, "HSE06-D3(BJ)": 0.34, "rev-vdW-DF2": 0.37, "RPBE": 0.37}, {"member": "Si₀.₅Ge₀.₅, at the two atoms of one dimer (bare Si and bare Si)", "r²SCAN+rVV10": 0.33, "HSE06-D3(BJ)": 0.33, "rev-vdW-DF2": 0.37, "RPBE": 0.39}, {"member": "Si₀.₇₅Ge₀.₂₅, at the two atoms of one dimer (bare Si and bare Si)", "r²SCAN+rVV10": 0.49, "HSE06-D3(BJ)": 0.54, "rev-vdW-DF2": 0.5, "RPBE": 0.29}], "agreement": {"margin": 0.03, "all methods but RPBE": {"on_each_member's_sign": {"agree": 5, "disagree": 0}, "on_each_pair's_order": {"agree": 7, "disagree": 0, "too_close_to_tell": 3}}, "all methods": {"on_each_member's_sign": {"agree": 5, "disagree": 0}, "on_each_pair's_order": {"agree": 4, "disagree": 3, "too_close_to_tell": 3}}, "HSE06-D3(BJ) against r²SCAN+rVV10": {"on_each_member's_sign": {"agree": 5, "disagree": 0}, "on_each_pair's_order": {"agree": 7, "disagree": 0, "too_close_to_tell": 3}, "mean_difference": 0.036, "mean_absolute_difference_as_percent_of_the_mean_size": 8.7, "mean_absolute_difference_in_changes_between_members_as_percent_of_their_mean_size": 31.2}, "rev-vdW-DF2 against r²SCAN+rVV10": {"on_each_member's_sign": {"agree": 5, "disagree": 0}, "on_each_pair's_order": {"agree": 7, "disagree": 0, "too_close_to_tell": 3}, "mean_difference": 0.034, "mean_absolute_difference_as_percent_of_the_mean_size": 8.2, "mean_absolute_difference_in_changes_between_members_as_percent_of_their_mean_size": 14.3}, "RPBE against r²SCAN+rVV10": {"on_each_member's_sign": {"agree": 5, "disagree": 0}, "on_each_pair's_order": {"agree": 4, "disagree": 3, "too_close_to_tell": 3}, "mean_difference": -0.026, "mean_absolute_difference_as_percent_of_the_mean_size": 18.7, "mean_absolute_difference_in_changes_between_members_as_percent_of_their_mean_size": 81.8}}}, {"quantity": "the largest rise on the whole way from the reactants to the products, any desorption included, in eV", "methods_and_checks": ["Plane-wave PAW DFT on slabs in the DFT code, with no zero-point terms. A learned potential proposed the structures, r²SCAN+rVV10 converged them, and any other method is a single point on those. This sort of step missed our check against measurements. Against 3 measured activation energies of hydrides' and HCl's sticking on Si(001) and Ge(001), with zero-point terms added and the lowest of our mechanisms for each, r²SCAN+rVV10 was off by 0.33 eV on average (98% of their mean size), and too low in each. On the same structures the error was 0.26 eV (77%) in HSE06-D3(BJ), 0.21 eV (62%) in rev-vdW-DF2, 0.19 eV (57%) in RPBE. An apparent activation energy of sticking is only a rough measure of the saddle's energy from the gas. RPBE has no dispersion term, so can put a state that dispersion binds, as it does a large adsorbed molecule, far too high. The methods' agreement is therefore also counted without it."], "members": [{"member": "Ge, at the two atoms of one dimer (bare Ge and bare Ge)", "r²SCAN+rVV10": 0.62, "HSE06-D3(BJ)": 0.72, "rev-vdW-DF2": 0.67, "RPBE": 0.73}, {"member": "Si, at the two atoms of one dimer (bare Si and bare Si)", "r²SCAN+rVV10": 0.32, "HSE06-D3(BJ)": 0.33, "rev-vdW-DF2": 0.34, "RPBE": 0.34}, {"member": "Si₀.₂₅Ge₀.₇₅, at the two atoms of one dimer (bare Si and bare Si)", "r²SCAN+rVV10": 0.32, "HSE06-D3(BJ)": 0.34, "rev-vdW-DF2": 0.37, "RPBE": 0.37}, {"member": "Si₀.₅Ge₀.₅, at the two atoms of one dimer (bare Si and bare Si)", "r²SCAN+rVV10": 0.33, "HSE06-D3(BJ)": 0.33, "rev-vdW-DF2": 0.37, "RPBE": 0.39}, {"member": "Si₀.₇₅Ge₀.₂₅, at the two atoms of one dimer (bare Si and bare Si)", "r²SCAN+rVV10": 0.49, "HSE06-D3(BJ)": 0.54, "rev-vdW-DF2": 0.5, "RPBE": 0.36}], "agreement": {"margin": 0.03, "all methods but RPBE": {"on_each_member's_sign": {"agree": 5, "disagree": 0}, "on_each_pair's_order": {"agree": 7, "disagree": 0, "too_close_to_tell": 3}}, "all methods": {"on_each_member's_sign": {"agree": 5, "disagree": 0}, "on_each_pair's_order": {"agree": 4, "disagree": 0, "too_close_to_tell": 6}}, "HSE06-D3(BJ) against r²SCAN+rVV10": {"on_each_member's_sign": {"agree": 5, "disagree": 0}, "on_each_pair's_order": {"agree": 7, "disagree": 0, "too_close_to_tell": 3}, "mean_difference": 0.036, "mean_absolute_difference_as_percent_of_the_mean_size": 8.7, "mean_absolute_difference_in_changes_between_members_as_percent_of_their_mean_size": 31.2}, "rev-vdW-DF2 against r²SCAN+rVV10": {"on_each_member's_sign": {"agree": 5, "disagree": 0}, "on_each_pair's_order": {"agree": 7, "disagree": 0, "too_close_to_tell": 3}, "mean_difference": 0.034, "mean_absolute_difference_as_percent_of_the_mean_size": 8.2, "mean_absolute_difference_in_changes_between_members_as_percent_of_their_mean_size": 14.3}, "RPBE against r²SCAN+rVV10": {"on_each_member's_sign": {"agree": 5, "disagree": 0}, "on_each_pair's_order": {"agree": 4, "disagree": 0, "too_close_to_tell": 6}, "mean_difference": 0.022, "mean_absolute_difference_as_percent_of_the_mean_size": 17.8, "mean_absolute_difference_in_changes_between_members_as_percent_of_their_mean_size": 67.5}}}, {"quantity": "the saddle's energy from the gas, in eV", "methods_and_checks": ["Plane-wave PAW DFT on slabs in the DFT code, with no zero-point terms. A learned potential proposed the structures, r²SCAN+rVV10 converged them, and any other method is a single point on those. This sort of step missed our check against measurements. Against 3 measured activation energies of hydrides' and HCl's sticking on Si(001) and Ge(001), with zero-point terms added and the lowest of our mechanisms for each, r²SCAN+rVV10 was off by 0.33 eV on average (98% of their mean size), and too low in each. On the same structures the error was 0.26 eV (77%) in HSE06-D3(BJ), 0.21 eV (62%) in rev-vdW-DF2, 0.19 eV (57%) in RPBE. An apparent activation energy of sticking is only a rough measure of the saddle's energy from the gas. RPBE has no dispersion term, so can put a state that dispersion binds, as it does a large adsorbed molecule, far too high. The methods' agreement is therefore also counted without it."], "members": [{"member": "Ge, at the two atoms of one dimer (bare Ge and bare Ge)", "r²SCAN+rVV10": 0.22, "HSE06-D3(BJ)": 0.22, "rev-vdW-DF2": 0.36, "RPBE": 0.73}, {"member": "Si, at the two atoms of one dimer (bare Si and bare Si)", "r²SCAN+rVV10": -0.13, "HSE06-D3(BJ)": -0.21, "rev-vdW-DF2": -0.06, "RPBE": 0.3}, {"member": "Si₀.₂₅Ge₀.₇₅, at the two atoms of one dimer (bare Si and bare Si)", "r²SCAN+rVV10": -0.06, "HSE06-D3(BJ)": -0.12, "rev-vdW-DF2": 0.06, "RPBE": 0.4}, {"member": "Si₀.₅Ge₀.₅, at the two atoms of one dimer (bare Si and bare Si)", "r²SCAN+rVV10": -0.06, "HSE06-D3(BJ)": -0.12, "rev-vdW-DF2": 0.06, "RPBE": 0.41}, {"member": "Si₀.₇₅Ge₀.₂₅, at the two atoms of one dimer (bare Si and bare Si)", "r²SCAN+rVV10": -0.08, "HSE06-D3(BJ)": -0.15, "rev-vdW-DF2": 0.01, "RPBE": 0.36}], "agreement": {"margin": 0.03, "all methods but RPBE": {"on_each_member's_sign": {"agree": 2, "disagree": 2, "too_close_to_tell": 1}, "on_each_pair's_order": {"agree": 7, "disagree": 0, "too_close_to_tell": 3}}, "all methods": {"on_each_member's_sign": {"agree": 1, "disagree": 4}, "on_each_pair's_order": {"agree": 7, "disagree": 0, "too_close_to_tell": 3}}, "HSE06-D3(BJ) against r²SCAN+rVV10": {"on_each_member's_sign": {"agree": 5, "disagree": 0}, "on_each_pair's_order": {"agree": 7, "disagree": 0, "too_close_to_tell": 3}, "mean_difference": -0.054, "mean_absolute_difference_as_percent_of_the_mean_size": 49.1, "mean_absolute_difference_in_changes_between_members_as_percent_of_their_mean_size": 23.6}, "rev-vdW-DF2 against r²SCAN+rVV10": {"on_each_member's_sign": {"agree": 2, "disagree": 2, "too_close_to_tell": 1}, "on_each_pair's_order": {"agree": 7, "disagree": 0, "too_close_to_tell": 3}, "mean_difference": 0.108, "mean_absolute_difference_as_percent_of_the_mean_size": 98.2, "mean_absolute_difference_in_changes_between_members_as_percent_of_their_mean_size": 23.6}, "RPBE against r²SCAN+rVV10": {"on_each_member's_sign": {"agree": 1, "disagree": 4}, "on_each_pair's_order": {"agree": 7, "disagree": 0, "too_close_to_tell": 3}, "mean_difference": 0.462, "mean_absolute_difference_as_percent_of_the_mean_size": 420.0, "mean_absolute_difference_in_changes_between_members_as_percent_of_their_mean_size": 26.4}}}, {"quantity": "the adsorption energy, in eV", "methods_and_checks": ["Plane-wave PAW DFT on slabs in the DFT code, with no zero-point terms. A learned potential proposed the structures, r²SCAN+rVV10 converged them, and any other method is a single point on those. This sort of step missed our check against measurements. Against 3 measured activation energies of hydrides' and HCl's sticking on Si(001) and Ge(001), with zero-point terms added and the lowest of our mechanisms for each, r²SCAN+rVV10 was off by 0.33 eV on average (98% of their mean size), and too low in each. On the same structures the error was 0.26 eV (77%) in HSE06-D3(BJ), 0.21 eV (62%) in rev-vdW-DF2, 0.19 eV (57%) in RPBE. An apparent activation energy of sticking is only a rough measure of the saddle's energy from the gas. RPBE has no dispersion term, so can put a state that dispersion binds, as it does a large adsorbed molecule, far too high. The methods' agreement is therefore also counted without it."], "members": [{"member": "Ge, at the two atoms of one dimer (bare Ge and bare Ge)", "r²SCAN+rVV10": -0.4, "HSE06-D3(BJ)": -0.5, "rev-vdW-DF2": -0.31, "RPBE": 0.17}, {"member": "Si, at the two atoms of one dimer (bare Si and bare Si)", "r²SCAN+rVV10": -0.45, "HSE06-D3(BJ)": -0.54, "rev-vdW-DF2": -0.4, "RPBE": -0.04}, {"member": "Si₀.₂₅Ge₀.₇₅, at the two atoms of one dimer (bare Si and bare Si)", "r²SCAN+rVV10": -0.38, "HSE06-D3(BJ)": -0.45, "rev-vdW-DF2": -0.31, "RPBE": 0.03}, {"member": "Si₀.₅Ge₀.₅, at the two atoms of one dimer (bare Si and bare Si)", "r²SCAN+rVV10": -0.39, "HSE06-D3(BJ)": -0.46, "rev-vdW-DF2": -0.32, "RPBE": 0.03}, {"member": "Si₀.₇₅Ge₀.₂₅, at the two atoms of one dimer (bare Si and bare Si)", "r²SCAN+rVV10": -0.57, "HSE06-D3(BJ)": -0.69, "rev-vdW-DF2": -0.49, "RPBE": 0.07}], "agreement": {"margin": 0.03, "all methods but RPBE": {"on_each_member's_sign": {"agree": 5, "disagree": 0}, "on_each_pair's_order": {"agree": 7, "disagree": 0, "too_close_to_tell": 3}}, "all methods": {"on_each_member's_sign": {"agree": 1, "disagree": 2, "too_close_to_tell": 2}, "on_each_pair's_order": {"agree": 4, "disagree": 5, "too_close_to_tell": 1}}, "HSE06-D3(BJ) against r²SCAN+rVV10": {"on_each_member's_sign": {"agree": 5, "disagree": 0}, "on_each_pair's_order": {"agree": 7, "disagree": 0, "too_close_to_tell": 3}, "mean_difference": -0.09, "mean_absolute_difference_as_percent_of_the_mean_size": 20.5, "mean_absolute_difference_in_changes_between_members_as_percent_of_their_mean_size": 29.5}, "rev-vdW-DF2 against r²SCAN+rVV10": {"on_each_member's_sign": {"agree": 5, "disagree": 0}, "on_each_pair's_order": {"agree": 7, "disagree": 0, "too_close_to_tell": 3}, "mean_difference": 0.072, "mean_absolute_difference_as_percent_of_the_mean_size": 16.4, "mean_absolute_difference_in_changes_between_members_as_percent_of_their_mean_size": 20.5}, "RPBE against r²SCAN+rVV10": {"on_each_member's_sign": {"agree": 1, "disagree": 2, "too_close_to_tell": 2}, "on_each_pair's_order": {"agree": 4, "disagree": 3, "too_close_to_tell": 3}, "mean_difference": 0.49, "mean_absolute_difference_as_percent_of_the_mean_size": 111.9, "mean_absolute_difference_in_changes_between_members_as_percent_of_their_mean_size": 140.9}}}, {"quantity": "the reaction energy, in eV", "methods_and_checks": ["Plane-wave PAW DFT on slabs in the DFT code, with no zero-point terms. A learned potential proposed the structures, r²SCAN+rVV10 converged them, and any other method is a single point on those. This sort of step missed our check against measurements. Against 3 measured activation energies of hydrides' and HCl's sticking on Si(001) and Ge(001), with zero-point terms added and the lowest of our mechanisms for each, r²SCAN+rVV10 was off by 0.33 eV on average (98% of their mean size), and too low in each. On the same structures the error was 0.26 eV (77%) in HSE06-D3(BJ), 0.21 eV (62%) in rev-vdW-DF2, 0.19 eV (57%) in RPBE. An apparent activation energy of sticking is only a rough measure of the saddle's energy from the gas. RPBE has no dispersion term, so can put a state that dispersion binds, as it does a large adsorbed molecule, far too high. The methods' agreement is therefore also counted without it."], "members": [{"member": "Ge, at the two atoms of one dimer (bare Ge and bare Ge)", "r²SCAN+rVV10": -1.64, "HSE06-D3(BJ)": -1.69, "rev-vdW-DF2": -1.27, "RPBE": -0.94}, {"member": "Si, at the two atoms of one dimer (bare Si and bare Si)", "r²SCAN+rVV10": -2.36, "HSE06-D3(BJ)": -2.41, "rev-vdW-DF2": -2.13, "RPBE": -1.77}, {"member": "Si₀.₂₅Ge₀.₇₅, at the two atoms of one dimer (bare Si and bare Si)", "r²SCAN+rVV10": -2.35, "HSE06-D3(BJ)": -2.38, "rev-vdW-DF2": -2.05, "RPBE": -1.71}, {"member": "Si₀.₅Ge₀.₅, at the two atoms of one dimer (bare Si and bare Si)", "r²SCAN+rVV10": -2.34, "HSE06-D3(BJ)": -2.38, "rev-vdW-DF2": -2.06, "RPBE": -1.7}, {"member": "Si₀.₇₅Ge₀.₂₅, at the two atoms of one dimer (bare Si and bare Si)", "r²SCAN+rVV10": -2.36, "HSE06-D3(BJ)": -2.4, "rev-vdW-DF2": -2.11, "RPBE": -1.75}], "agreement": {"margin": 0.03, "all methods but RPBE": {"on_each_member's_sign": {"agree": 5, "disagree": 0}, "on_each_pair's_order": {"agree": 4, "disagree": 0, "too_close_to_tell": 6}}, "all methods": {"on_each_member's_sign": {"agree": 5, "disagree": 0}, "on_each_pair's_order": {"agree": 4, "disagree": 0, "too_close_to_tell": 6}}, "HSE06-D3(BJ) against r²SCAN+rVV10": {"on_each_member's_sign": {"agree": 5, "disagree": 0}, "on_each_pair's_order": {"agree": 4, "disagree": 0, "too_close_to_tell": 6}, "mean_difference": -0.042, "mean_absolute_difference_as_percent_of_the_mean_size": 1.9, "mean_absolute_difference_in_changes_between_members_as_percent_of_their_mean_size": 3.4}, "rev-vdW-DF2 against r²SCAN+rVV10": {"on_each_member's_sign": {"agree": 5, "disagree": 0}, "on_each_pair's_order": {"agree": 4, "disagree": 0, "too_close_to_tell": 6}, "mean_difference": 0.286, "mean_absolute_difference_as_percent_of_the_mean_size": 12.9, "mean_absolute_difference_in_changes_between_members_as_percent_of_their_mean_size": 22.6}, "RPBE against r²SCAN+rVV10": {"on_each_member's_sign": {"agree": 5, "disagree": 0}, "on_each_pair's_order": {"agree": 4, "disagree": 0, "too_close_to_tell": 6}, "mean_difference": 0.636, "mean_absolute_difference_as_percent_of_the_mean_size": 28.8, "mean_absolute_difference_in_changes_between_members_as_percent_of_their_mean_size": 17.1}}}]}